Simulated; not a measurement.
{"formula": "KCrHfS4", "space_group": "Pm", "property": "band gap", "method": {"name": "HSE06, without phonons or spin–orbit coupling, but for the values that name the coupling", "program": "dft", "known_error": "In our tests on 44 magnetic insulators of 3d metals, HSE06 missed the measured gap, mostly an edge of absorption, by 0.7 eV on average, and was usually too wide."}, "notes": ["Whether the gap is direct is judged in the zone of the magnetic cell, which is twice as large as the crystal's primitive cell and folds its bands.", "HSE06 can open a false gap in a magnetic chalcogenide, pnictide or intermetallic compound of V, Cr, Fe, Co or Ni that is really a metal, or make a real gap far too wide: in one of our tests three times the measured one.", "That is with the moments along c, and is only an estimate, since a magnet's band edges may be other states in the two methods.", "The remaining notes are on the crystal's structure and ground state.", "r²SCAN can choose the wrong magnetic order, or give one to a crystal that really has none."], "values": {"band_gap_eV": 2.21, "gap_type": "indirect, but nearly direct", "least_direct_gap_eV": 2.24, "band_gap_with_spin_orbit_eV": 2.2}, "structure": {"cell": {"a": 6.121, "b": 3.641, "c": 7.86, "beta": 104.92}, "sites": [["K", "1a", 0, 0, 0], ["Cr", "1a", 0.1436, 0, 0.5064], ["Hf", "1b", 0.644, 0.5, 0.5029], ["S", "1a", 0.5324, 0, 0.6909], ["S", "1a", 0.7568, 0, 0.3166], ["S", "1b", 0.0514, 0.5, 0.6842], ["S", "1b", 0.2362, 0.5, 0.3271]], "relaxed_in": "r²SCAN", "starting_structure": "a guess, made by putting other elements into another crystal's structure, and relaxing or resizing it with learned potentials"}, "ground_state": {"method": "r²SCAN", "program": "dft", "energy_above_hull_meV_per_atom": 0, "band_gap_eV": 1.68, "band_gap_with_spin_orbit_eV": 1.67, "magnetic_order": "antiferromagnetic"}, "notes_on_the_results": {"notes": ["The gap with spin–orbit coupling is HSE06's, less the 0.01 eV that the coupling takes from the gap in r²SCAN on this structure."]}, "run_times": {"this_property": ["HSE06 single point with band energies (14 atoms, 30 k-points, bands at 10 k-points, spin-polarised): 87 s on 16 vCPUs (Intel Xeon)."]}}